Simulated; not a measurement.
{"formula": "Ag3VO4", "space_group": "Pmn2_1", "property": "electric field gradients and quadrupole couplings", "method": {"name": "r²SCAN", "program": "dft", "known_error": "In our tests on 74 crystals, 83 quadrupole couplings of various elements lay typically 10% from the measured ones, and within 25% four times in five, though small ones can be far off."}, "notes": ["The gradients are for atoms at rest. Vzz is the tensor's principal value of largest size. A coupling is the size of eQVzz/h, for the isotope's tabulated quadrupole moment Q (Stone, IAEA, INDC(NDS)-0833, 2021). A site's number counts its element's sites in the structure's order.", "The remaining notes are on the crystal's structure and ground state.", "r²SCAN puts Cu's and Ag's filled d levels too high, so such a compound's gap is typically 0.8 to 1.5 eV too narrow, and can close."], "caution": "Some of these results are doubtful; see the notes after them.", "values": {"sites": {"Ag1": {"Vzz_1e21_V_per_m2": 11.2, "asymmetry": 0.02}, "Ag2": {"Vzz_1e21_V_per_m2": -5.63, "asymmetry": 0.31}, "V": {"Vzz_1e21_V_per_m2": 0.8, "asymmetry": 0.31, "Vzz_axis": "at 29° to its shortest bond (to O)", "isotope": "51V", "quadrupole_coupling_size_MHz": 1.01, "highest_NQR_line_MHz": 0.215}, "O1": {"Vzz_1e21_V_per_m2": 1.05, "asymmetry": 0.75, "isotope": "17O", "quadrupole_coupling_size_MHz": 0.651, "highest_NQR_line_MHz": 0.179}, "O2": {"Vzz_1e21_V_per_m2": 3.73, "asymmetry": 0.32, "isotope": "17O", "quadrupole_coupling_size_MHz": 2.31, "highest_NQR_line_MHz": 0.68}, "O3": {"Vzz_1e21_V_per_m2": -1.94, "asymmetry": 0.93, "isotope": "17O", "quadrupole_coupling_size_MHz": 1.2, "highest_NQR_line_MHz": 0.32}}}, "structure": {"cell": {"a": 6.815, "b": 5.54, "c": 6.216}, "sites": [["Ag", "2a", 0, 0.1823, 0], ["Ag", "4b", 0.2081, 0.7013, 0.0076], ["V", "2a", 0, 0.8273, 0.5543], ["O", "2a", 0, 0.1245, 0.6394], ["O", "2a", 0, 0.8218, 0.2812], ["O", "4b", 0.21, 0.6838, 0.6485]], "relaxed_in": "r²SCAN", "starting_structure": "a calculated one from the Alexandria database"}, "ground_state": {"method": "r²SCAN", "program": "dft", "energy_above_hull_meV_per_atom": 21, "magnetic_order": "none"}, "notes_on_the_results": {"notes": ["By Löwdin's projections, V's d orbitals hold 3.32 electrons, and dxy + dx²−y² − (dxz + dyz)/2 − dz² is 0.00, with z along the axis of Vzz. These counts move charge from anions to cations, so they compare only between sites with like neighbours, and to about 0.03 electron. A positive imbalance makes Vzz more positive, but uneven p orbitals, which aren't counted, often outweigh it.", "Where the asymmetry is near 1, Vzz's sign and axis say little.", "The remaining notes are on the crystal's structure and ground state.", "The crystal lies 21 meV per atom above another structure of this formula, a measured one (COD 4001677) in space group C2/c."]}, "run_times": {"this_property": ["r²SCAN single point with electric field gradients (16 atoms, 160 k-points): 34 s on 4 vCPUs (AMD EPYC).", "r²SCAN single point (16 atoms, 160 k-points): 47 s on 4 vCPUs (AMD EPYC).", "Together these used 5.4 vCPU-minutes."]}}